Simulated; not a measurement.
{"formula": "Ti2PtGa", "space_group": "P4/mmm", "property": "electric field gradients and quadrupole couplings", "method": {"name": "r²SCAN", "program": "dft", "known_error": "These runs use the DFT code's usual PAW data, as the ground state did."}, "notes": ["The gradients are for atoms at rest. Vzz is the tensor's principal value of largest size. A coupling is the size of eQVzz/h, for the isotope's tabulated quadrupole moment Q (Stone, IAEA, INDC(NDS)-0833, 2021).", "Spin–orbit coupling is left out, which can move the gradients at and beside Pt. In our tests it moved some heavy elements' by next to nothing, and Bi's in Bi₂Se₃ by over half.", "We haven't compared a gradient at Pt with measurement, so the known error doesn't cover it.", "The gradients are those of the magnetic state, whose order, uneven filling of the orbitals or slight distortion can give a site a gradient or an asymmetry that the structure's symmetry forbids. Where it makes a site's atoms differ, the largest is given. An NQR line leaves out the hyperfine field of that order, which would split it.", "The remaining notes are on the crystal's structure and ground state.", "r²SCAN can give a metal moments that are too large, or that the real one lacks, and can choose the wrong order."], "caution": "Some of these results are doubtful; see the notes after them.", "structure": {"cell": {"a": 3.365, "c": 5.581}, "sites": [["Ti", "2g", 0, 0, 0.247], ["Pt", "1c", 0.5, 0.5, 0], ["Ga", "1d", 0.5, 0.5, 0.5]], "relaxed_in": "r²SCAN", "starting_structure": "a calculated one from the Alexandria database"}, "values": {"sites": {"Ti": {"Vzz_1e21_V_per_m2": -1.91, "asymmetry": 0.0, "isotope": "49Ti", "quadrupole_coupling_size_MHz": 11.4, "highest_NQR_line_MHz": 2.44}, "Pt": {"Vzz_1e21_V_per_m2": -9.04, "asymmetry": 0.0, "Vzz_axis": "along c (towards a neighbouring Ga)"}, "Ga": {"Vzz_1e21_V_per_m2": -0.33, "asymmetry": 0.0, "isotope": "69Ga", "quadrupole_coupling_size_MHz": 1.37, "highest_NQR_line_MHz": 0.685}}}, "ground_state": {"method": "r²SCAN", "program": "dft", "energy_above_hull_meV_per_atom": 109, "magnetic_order": "antiferromagnetic"}, "notes_on_the_results": {"notes": ["By Löwdin's projections in the DFT code, Pt's d orbitals hold 8.92 electrons, and dxy + dx²−y² − (dxz + dyz)/2 − dz² is +0.02, with z along the axis of Vzz. These counts move charge from anions to cations, so they compare only between sites with like neighbours, and to about 0.03 electron. A positive imbalance makes Vzz more positive, but uneven p orbitals, which aren't counted, often outweigh it.", "The gradient at Pt is what is left of large parts that cancel.", "At Ti and Ga, a coarser mesh of k-points may change the gradient by up to a quarter, or by 0.04 × 10²¹ V/m² where it is small.", "The remaining notes are on the crystal's structure and ground state.", "Another structure of this formula, one from Alexandria in space group P4/mmm too but with its atoms arranged differently, lies 98 meV per atom below the crystal."]}, "run_times": {"this_property": ["r²SCAN single point with electric field gradients (8 atoms, 3,200 k-points, spin-polarised): 1.8 min on 16 vCPUs (Intel Xeon).", "r²SCAN single point with electric field gradients on a coarser k-mesh as a check (8 atoms, 1,600 k-points, spin-polarised): 1.9 min on 4 vCPUs (Intel Xeon).", "r²SCAN single point (8 atoms, 1,600 k-points, spin-polarised): 49 s on 16 vCPUs (Intel Xeon).", "Together these used 49 vCPU-minutes."]}}